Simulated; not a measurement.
{"formula": "Ta2Fe3Rh", "space_group": "P6_3/mmc", "property": "electric field gradients and quadrupole couplings", "method": {"name": "r²SCAN", "program": "dft", "known_error": "In our tests on 74 crystals, none a known magnet or with a U, 83 quadrupole couplings lay typically 10% from the measured ones, but small ones can be far off, and in four salts with nearly degenerate d orbitals Fe's Mössbauer splittings were mostly 1.6 to 3 times too large."}, "notes": ["The gradients are for atoms at rest. Vzz is the tensor's principal value of largest size. A coupling is the size of eQVzz/h, for the isotope's tabulated quadrupole moment Q (Stone, IAEA, INDC(NDS)-0833, 2021).", "Spin–orbit coupling is left out, which can move the gradients at and beside Ta. In our tests it moved some heavy elements' by next to nothing, and Bi's in Bi₂Se₃ by over half.", "The gradients are those of the magnetic state, whose order, uneven filling of the orbitals or slight distortion can give a site a gradient or an asymmetry that the structure's symmetry forbids. Where it makes a site's atoms differ, the largest is given. An NQR line leaves out the hyperfine field of that order, which would split it.", "The remaining notes are on the crystal's structure and ground state.", "r²SCAN puts the magnetic metals Cr, Fe and Co too low in energy beside many of their compounds, so one that has been made can seem unstable, most of all where that element is among its competing phases.", "r²SCAN can give a metal moments that are too large, or that the real one lacks, and can choose the wrong order."], "caution": "Some of these results are doubtful; see the notes after them.", "values": {"sites": {"Ta": {"Vzz_1e21_V_per_m2": 4.77, "asymmetry": 0.0, "Vzz_axis": "along c (towards a neighbouring Ta)", "isotope": "181Ta", "quadrupole_coupling_size_MHz": 366, "highest_NQR_line_MHz": 78.4}, "Fe": {"Vzz_1e21_V_per_m2": 3.13, "asymmetry": 0.93}, "Rh": {"Vzz_1e21_V_per_m2": 1.6, "asymmetry": 0.0}}}, "structure": {"cell": {"a": 4.894, "c": 8.098}, "sites": [["Ta", "4f", "1/3", "2/3", 0.0589], ["Fe", "6h", 0.8265, 0.653, 0.25], ["Rh", "2a", 0, 0, 0]], "relaxed_in": "r²SCAN", "starting_structure": "a guess, made by putting other elements into a structure that a learned potential had relaxed, and scaling its cell"}, "ground_state": {"method": "r²SCAN", "program": "dft", "energy_above_hull_meV_per_atom": 63, "magnetic_order": "antiferromagnetic"}, "notes_on_the_results": {"notes": ["By Löwdin's projections, Ta's d orbitals hold 4.14 electrons, and dxy + dx²−y² − (dxz + dyz)/2 − dz² is −0.01, with z along the axis of Vzz. These counts move charge from anions to cations, so they compare only between sites with like neighbours, and to about 0.03 electron. A positive imbalance makes Vzz more positive, but uneven p orbitals, which aren't counted, often outweigh it.", "At Fe and Rh, a coarser mesh of k-points may change the gradient by up to a quarter, or by 0.04 × 10²¹ V/m² where it is small.", "Where the asymmetry is near 1, Vzz's sign and axis say little."]}, "run_times": {"this_property": ["r²SCAN single point with electric field gradients, 2 runs (12 atoms, spin-polarised): 71 s (600 k-points) and 88 s (1,352 k-points) on 16 vCPUs (Intel Xeon).", "r²SCAN single point (12 atoms, 600 k-points, spin-polarised): 1.7 min on 16 vCPUs (Intel Xeon).", "Together these used 70 vCPU-minutes."]}}